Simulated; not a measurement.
{"formula": "CaLaAgSi3", "space_group": "Fmmm", "property": "phonon-limited electrical resistivity", "method": {"name": "Harmonic phonons and their coupling to the electrons by linear response in r²SCAN, without spin–orbit coupling, and then the Boltzmann equation, whose result our own script scales to the converged plasma energy", "program": "dft", "known_error": "In our tests it gave 0.35 to 1.6 times the measured resistivities of 37 compounds, and typically 0.85 times."}, "notes": ["The mesh of phonons stands for a supercell 14 Å wide. The electrons' smearing of 0.4 eV, with which the phonons were calculated, can hide a weak charge-density wave. For the sums over the Fermi surface, the phonons and their coupling were interpolated onto a much denser mesh.", "The resistivity that is given without an axis is the inverse of the conductivity's mean over directions, the mean free path is a mean too, and the plasma energy a root mean square.", "In our tests on 20 superconductors, λ in r²SCAN was typically 1.5 times the value inferred from experiment."], "caution": "Some of these results are doubtful; see the notes after them.", "values": {"resistivity_300K_microohm_cm": 61, "resistivity_by_axis_300K_microohm_cm": {"a": 58, "b": 120, "c": 43}, "resistivity_rise_300K_percent_per_K": 0.37, "resistivity_77K_microohm_cm": 9.4, "resistivity_of_8nm_wire_along_best_of_three_axes_300K_microohm_cm": 58, "current_weighted_mean_free_path_300K_nm": 4.4, "drude_lifetime_300K_fs": 8.5, "electronic_thermal_conductivity_by_wiedemann_franz_300K_W_per_m_K": 12, "plasma_energy_eV": 3.1, "plasma_energy_by_axis_eV": {"a": 3.2, "b": 2.2, "c": 3.6}, "root_mean_square_fermi_speed_1e6_m_per_s": 0.44, "states_of_both_spins_at_fermi_level_per_eV_per_atom": 0.41, "electron_phonon_coupling_lambda": 0.51, "transport_electron_phonon_coupling": 0.51, "phonon_energy_below_which_half_of_the_transport_coupling_lies_meV": 16, "phonon_energy_below_which_half_of_the_resistivity_at_77K_lies_meV": 14}, "structure": {"cell": {"a": 8.336, "b": 8.784, "c": 14.483}, "sites": [["Ca", "8f", 0.25, 0.25, 0.25], ["La", "8h", 0, 0.2443, 0], ["Ag", "8i", 0, 0, 0.3302], ["Si", "8i", 0, 0, 0.1618], ["Si", "16n", 0.2464, 0, 0.0814]], "relaxed_in": "r²SCAN", "starting_structure": "a calculated one from the Open Quantum Materials Database"}, "ground_state": {"method": "r²SCAN", "program": "dft", "energy_above_hull_meV_per_atom": 0, "magnetic_order": "none"}, "notes_on_the_results": {"notes": ["In μΩ cm, the resistivity is 1207 times the transport coupling, λ_tr, over the square of the plasma energy in eV, times 0.95 for how fully 300 K excites the phonons, and times 0.99 for the rest: the current favours the states that scatter least, and the bands change within kT of the Fermi level. The rise with temperature and the value at 77 K are by Ziman's formula, which at 77 K lay 10 to 80% above the full Boltzmann equation in our tests.", "The wire is a square one along c, the best of three directions at right angles, whose walls scatter every electron diffusely. Wires in other directions may differ: in our two tests on cubic metals, they gave up to 7% more in NiAl, and about twice as much in ReO₃.", "The mean free path isn't scaled to the converged plasma energy, and its convergence with the mesh for the Fermi surface wasn't checked. With an eighth of the points on the mesh for the Fermi surface, the resistivity comes out within 1%, and the wire's differs by 1%. The full mesh's density of states is within 3% of the converged one. The phonons' own mesh wasn't refined. The phonons were calculated directly at none of the wavevectors that would double the primitive cell, so an instability there could be missed."]}, "run_times": {"this_property": ["r²SCAN single point (12 atoms, 32 k-points): 9 s on 4 vCPUs (Intel Xeon).", "r²SCAN single point (12 atoms, 360 k-points): 14 s on 16 vCPUs (Intel Xeon).", "r²SCAN relaxation (12 atoms, 147 k-points, 2 steps): 10 s on 16 vCPUs (Intel Xeon).", "r²SCAN DFPT electron–phonon coupling with its ground state, Boltzmann resistivity and Eliashberg equations (12 atoms, 72 k-points, 9-point q-mesh, 1,944-point fine k- and q-mesh): 2.4 h on 60 vCPUs (Intel Xeon).", "Together these used 144 vCPU-hours."]}}